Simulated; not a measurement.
{"formula": "Ba4PtIn", "space_group": "P2_1/m", "property": "plasma frequency and Fermi velocity", "method": {"name": "r²SCAN", "program": "The DFT code and BoltzTraP2 26.3.1", "known_error": "In our tests on 28 metals, its plasma frequencies missed the measured ones by 13% in the median and were mostly too high, most of all in the magnets Fe and FeSn, at 1.7 and 2.6 times the measured."}, "notes": ["BoltzTraP2 interpolated the bands from 888 irreducible k-points. The sums over the Fermi surface are at 300 K, without spin–orbit coupling. The plasma frequency is Drude's, unscreened. All electrons are taken to have one mean free path λ, which isn't calculated. Correlations that make electrons heavier are left out."], "values": {"plasma_frequency_eV": 1.94, "rms_fermi_velocity_1e5_m_per_s": 2.63, "resistivity_times_mean_free_path_1e-16_ohm_m2": 36.5, "lowest_plasma_frequency_eV": 1.77, "highest_plasma_frequency_eV": 2.13, "resistivity_times_mean_free_path_along_best_axis_1e-16_ohm_m2": 29.8, "resistivity_times_mean_free_path_along_worst_axis_1e-16_ohm_m2": 44.8}, "structure": {"cell": {"a": 6.237, "b": 8.736, "c": 9.248, "beta": 101.32}, "sites": [["Ba", "2e", 0.1098, 0.25, 0.0533], ["Ba", "2e", 0.7721, 0.25, 0.626], ["Ba", "4f", 0.3503, 0.5207, 0.7597], ["Pt", "2e", 0.5955, 0.25, 0.9561], ["In", "2e", 0.2214, 0.25, 0.429]], "relaxed_in": "r²SCAN", "starting_structure": "a calculated one from the Alexandria database"}, "ground_state": {"method": "r²SCAN", "program": "dft", "energy_above_hull_meV_per_atom": 70, "magnetic_order": "none"}, "notes_on_the_results": {"notes": ["The plasma frequency is 2.13 eV at 16° from [101], 1.90 along b and 1.77 at 6° from [10−1], with a root mean square of 1.94. On their own k-mesh, these sums have 0.86 states per eV and atom at the Fermi level.", "The resistivity times λ is 29.8 × 10⁻¹⁶ Ω m² at 14° from [101], 37.8 along b and 44.8 at 9° from [10−1], with a harmonic mean of 36.5."]}, "run_times": {"this_property": ["r²SCAN single point with band energies, 7 runs (12 atoms, 108 k-points): from 17 s (bands at 52 k-points) to 73 s (bands at 888 k-points) on 16 vCPUs (AMD EPYC), summing to 4.6 min.", "BoltzTraP2, band interpolation and Boltzmann transport, 4 runs (12 atoms): from 2 s (9 bands, 52 irreducible k-points) to 6 s (9 bands, 888 irreducible k-points) on 4 vCPUs (AMD EPYC), summing to 14 s.", "Together these used 74 vCPU-minutes."]}}